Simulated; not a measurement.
{"formula": "Mg8Ni2Rh", "space_group": "C2/m", "property": "optical response and colour of a metal", "method": {"name": "r²SCAN", "program": "dft", "known_error": "In our tests on 21 metals, its reflectance near 633 nm missed the measured one by 4 percentage points in the median, but by 19 to 28 in copper, TiN and AuAl₂, and in an earlier test by 38 in VN."}, "notes": ["The spectrum is that of independent particles, without local fields or spin–orbit coupling. The free electrons' damping isn't calculated, but taken as 0.1 eV. The transitions between bands are smeared by 0.1 eV, and their lifetimes, which would smooth peaks and dips, are left out.", "A reflectance is a flat surface's at normal incidence, and the colour is that of its mirror reflection in daylight. They and ε are means over polarisations. The film is free-standing and has that mean ε, and the sunlight is AM1.5G. The sphere is far smaller than the wavelength, and a value for a range is a mean over photon energy. The dip is the lowest clear local minimum from 390 to 750 nm, and its place is only rough.", "The lowest plasmon is taken as the first energy at which ε₁ rises through zero with an ε₂ under 2, or under 5 if that zero is sharp. The strongest peak of energy loss can lie far higher. Over 8 eV ε₁ often grazes zero, so the plasmon can be many eV wide, and another zero could have counted. Its energy hasn't been tested against measurement."], "structure": {"cell": {"a": 13.868, "b": 4.421, "c": 6.781, "beta": 115.25}, "sites": [["Mg", "4i", 0.1161, 0, 0.4507], ["Mg", "4i", 0.1749, 0, 0.9264], ["Mg", "4i", 0.3474, 0, 0.7848], ["Mg", "4i", 0.4595, 0, 0.2628], ["Ni", "4i", 0.2868, 0, 0.3484], ["Rh", "2a", 0, 0, 0]], "relaxed_in": "r²SCAN", "starting_structure": "a calculated one from the Alexandria database"}, "values": {"unscreened_plasma_energy_of_free_electrons_eV": 4.57, "least_unscreened_plasma_energy_over_polarisations_eV": 4.18, "polarisation_of_plasmon_and_onset": "in the direction in which the crystal conducts best", "lowest_plasmon_eV": 12.82, "interband_onset_eV": null, "reflectance_percent": {"450 nm": 65, "550 nm": 56, "633 nm": 56, "650 nm": 57}, "permittivity_at_633_nm": {"ε1": -3.8, "ε2": 17}, "dip_in_reflectance": {"wavelength_nm": 580, "reflectance_percent": 54}, "interband_ε2": {"0.5 eV": 101, "0.75 eV": 62, "1 eV": 27, "1.25 eV": 17, "1.5 eV": 18, "2 eV": 17, "3 eV": 12, "5 eV": 3.7}, "plasmonic_quality_−ε1/ε2_at_633_nm": 0.22, "colour_CIELAB": {"L*": 80, "a*": 1, "b*": -7, "C*": 7}, "sunlight_absorbed_by_an_opaque_piece_percent": 34, "daylight_through_a_10_nm_film_percent": 22, "width_of_hyperbolic_range_eV": 0.0, "absorption_of_a_small_sphere_in_water_um2_per_um3": {"400 to 700 nm": 14, "700 to 1350 nm": 5.8}, "mean_interband_ε2_from_800_to_2500_nm": 40}, "ground_state": {"method": "r²SCAN", "program": "dft", "energy_above_hull_meV_per_atom": 73, "magnetic_order": "none"}, "notes_on_the_results": {"notes": ["The free electrons' plasma energy is 4.57 eV (4.8 along b, 4.7 at 32° from c and 4.2 at 57° from a). The plasmon is given for light polarised in the direction in which the crystal conducts best. With the transitions between bands, the lowest plasmon lies at 12.82 eV, where that polarisation's ε₁ rises through zero and ε₂, with the free electrons' part, is 0.51.", "For light polarised in the direction in which the crystal conducts best, the ε₂ of the transitions between bands is already over 1 at 0.3 eV, the lowest energy that is looked at, so no onset is given. A clear window, in which it stays under 1 just above the plasmon, is looked for only where the plasmon lies under 5 eV.", "At 633 nm, depending on the polarisation, the reflectance runs from 53 to 59%, a contrast of 5 points by the unrounded values.", "The absorption of a small sphere of it in water has no strong, clear peak between 0.5 and 5 eV, but rises to 142 μm² per μm³ by 5 eV. The sphere's plasmon needs ε₁ near −3.5 and a small ε₂."]}, "run_times": {"this_property": ["r²SCAN single point with independent-particle optics (11 atoms, 360 k-points, 180-point k-mesh for the optics, 140 bands, k·p interpolation between the k-points): 47 s on 16 vCPUs (AMD EPYC)."]}}